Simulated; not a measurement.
{"formula": "Cs4Bi2MnCl12", "space_group": "R-3m", "property": "band gap and magnetic moments under pressure", "method": {"name": "r²SCAN+U+rVV10 (U = 1.7 eV on Mn), from cells of slightly less and more volume with the shape and atoms relaxed, at 0 K", "program": "dft", "known_error": "In our tests of r²SCAN on nine mostly stiff crystals without moments, the gap's dE/d ln V was on average 1.0 eV from the measured one and its dE/dP 7 meV per GPa, though a soft crystal's error per GPa can be many times that, and those tests say nothing of a magnet's slopes."}, "notes": ["The slopes leave out spin–orbit coupling, which can change them.", "The remaining notes are on the crystal's structure and ground state.", "In our tests on five chlorides and bromides, the gap in r²SCAN with a U was up to 1.5 eV too narrow.", "With spin–orbit coupling a gap in r²SCAN+U+rVV10 is usually too narrow, so it needn't be nearer the real one than the gap without.", "r²SCAN+U+rVV10 can choose the wrong magnetic order, or give one to a crystal that really has none."], "caution": "The crystal's structure or ground state is in some doubt; see the notes after the results.", "values": {"gap_slope_with_pressure_meV_per_GPa": -74.0, "gap_slope_with_log_volume_eV": 1.5, "least_direct_gap_slope_with_log_volume_eV": null, "log_moment_slope_with_log_volume": 0.0, "hydrostatic_bulk_modulus_GPa": 20.3}, "structure": {"cell": {"a": 7.474, "c": 36.689}, "sites": [["Cs", "6c", 0, 0, 0.1257], ["Cs", "6c", 0, 0, 0.3763], ["Bi", "6c", 0, 0, 0.2467], ["Mn", "3a", 0, 0, 0], ["Cl", "18h", 0.1586, 0.8414, 0.9605], ["Cl", "18h", 0.1664, 0.8336, 0.208]], "relaxed_in": "r²SCAN+U+rVV10 (U = 1.7 eV on Mn)", "starting_structure": "a calculated one from the Open Quantum Materials Database"}, "ground_state": {"method": "r²SCAN+U+rVV10", "program": "dft", "energy_above_hull_meV_per_atom": 0, "band_gap_eV": 3.35, "band_gap_with_spin_orbit_eV": 2.6, "magnetic_order": "antiferromagnetic", "kind_of_order_is_decided_in_this_method": false}, "notes_on_the_results": {"notes": ["With 2% less and more volume (steps of 0.02 in ln V), and the shape and atoms relaxed, in the same magnetic order, the pressure changes by +0.43 and −0.38 GPa, which is a bulk modulus of 20.3 GPa. Each 1% of volume changes a by 0.35% and c by 0.29%.", "The r²SCAN+U+rVV10 gap changes by −31 meV when squeezed and by +29 meV when stretched, so dE/d ln V is 1.50 eV and dE/dP is −74.0 meV per GPa.", "The least direct gap is given no slope, since the cell folds the bands of a smaller one.", "The integral of the spin density's size, which is 0.27 μB per atom, changes by −0.01% when squeezed and by +0.01% when stretched, so d ln m/d ln V is 0.00.", "The remaining notes are on the crystal's structure and ground state.", "The magnetic order is undecided, since the lowest states are too close to rank with confidence. The spins lie 7.5 Å or more apart and hardly couple, so they would be paramagnetic at all but the lowest temperatures.", "The gap depends on the order: in r²SCAN+U+rVV10 and on the same k-points, another state, with a net moment of 5.0 μB per formula unit, has a gap that is 0.14 eV narrower.", "The ground state's band edges weren't searched for again with spin–orbit coupling, so its gap with that may be too wide."]}, "run_times": {"this_property": ["r²SCAN+U+rVV10 relaxation in a fixed cell, 7 runs (38 atoms, 36 k-points, spin-polarised): from 45 s (1 step) to 2.0 min (6 steps) on 16 vCPUs (AMD EPYC), summing to 11 min.", "r²SCAN+U+rVV10 single point with band energies, 3 runs (38 atoms, 36 k-points, bands at 14 k-points, spin-polarised): 42 to 58 s each on 16 vCPUs (AMD EPYC), summing to 2.5 min.", "Together these used 3.7 vCPU-hours."]}}